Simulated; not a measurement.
{"formula": "Pt2AuAl2", "space_group": "P4/mbm", "property": "optical response and colour of a metal", "method": {"name": "r²SCAN", "program": "dft", "known_error": "In our tests on 21 metals, its reflectance near 633 nm missed the measured one by 4 percentage points in the median, but by 19 to 28 in copper, TiN and AuAl₂, and in an earlier test by 38 in VN."}, "notes": ["The spectrum is that of independent particles, without local fields or spin–orbit coupling. The free electrons' damping isn't calculated, but taken as 0.1 eV. The transitions between bands are smeared by 0.1 eV, and their lifetimes, which would smooth peaks and dips, are left out.", "A reflectance is a flat surface's at normal incidence, and the colour is that of its mirror reflection in daylight. They and ε are means over polarisations. The film is free-standing and has that mean ε, and the sunlight is AM1.5G. The sphere is far smaller than the wavelength, and a value for a range is a mean over photon energy. The dip is the lowest clear local minimum from 390 to 750 nm, and its place is only rough.", "r²SCAN puts the filled d bands of Au too high, so any transitions from them begin too low, in a true metal by some tenths of an eV.", "The lowest plasmon is taken as the first energy at which ε₁ rises through zero with an ε₂ under 2, or under 5 if that zero is sharp. The strongest peak of energy loss can lie far higher. Over 8 eV ε₁ often grazes zero, so the plasmon can be many eV wide, and another zero could have counted. Its energy hasn't been tested against measurement."], "structure": {"cell": {"a": 7.391, "c": 2.818}, "sites": [["Pt", "4g", 0.142, 0.642, 0], ["Au", "2a", 0, 0, 0], ["Al", "4h", 0.3451, 0.8451, 0.5]], "relaxed_in": "r²SCAN", "starting_structure": "a calculated one from the Alexandria database"}, "values": {"unscreened_plasma_energy_of_free_electrons_eV": 5.47, "least_unscreened_plasma_energy_over_polarisations_eV": 4.83, "polarisation_of_plasmon_and_onset": "across c", "lowest_plasmon_eV": 17.41, "interband_onset_eV": null, "reflectance_percent": {"450 nm": 55, "550 nm": 58, "633 nm": 52, "650 nm": 52}, "permittivity_at_633_nm": {"ε1": 1.5, "ε2": 19}, "dip_in_reflectance": {"wavelength_nm": 730, "reflectance_percent": 50}, "interband_ε2": {"0.5 eV": 48, "0.75 eV": 29, "1 eV": 27, "1.25 eV": 23, "1.5 eV": 18, "2 eV": 18, "3 eV": 14, "5 eV": 6.0}, "colour_CIELAB": {"L*": 80, "a*": -5, "b*": 1, "C*": 5}, "sunlight_absorbed_by_an_opaque_piece_percent": 41, "daylight_through_a_10_nm_film_percent": 22, "width_of_hyperbolic_range_eV": 0.0, "absorption_of_a_small_sphere_in_water_um2_per_um3": {"400 to 700 nm": 13, "700 to 1350 nm": 6.4}, "mean_interband_ε2_from_800_to_2500_nm": 27}, "ground_state": {"method": "r²SCAN", "program": "dft", "energy_above_hull_meV_per_atom": 48, "magnetic_order": "none"}, "notes_on_the_results": {"notes": ["The free electrons' plasma energy is 5.47 eV (5.8 across c and 4.8 along c). The plasmon is given for light polarised across c, where the crystal conducts best. That polarisation's ε₁ first rises through zero at 5.08 eV, but with an ε₂ of 5.4 that is too damped to count as a plasmon. The lowest zero that is sharp, or has little loss, is the plasmon at 17.41 eV.", "For light polarised across c, the ε₂ of the transitions between bands is already over 1 at 0.3 eV, the lowest energy that is looked at, so no onset is given. A clear window, in which it stays under 1 just above the plasmon, is looked for only where the plasmon lies under 5 eV.", "At 633 nm, by axis, ε is −4.1 + 25i across c and 13 + 7.1i along c. Depending on the polarisation, it reflects 60% across c and 36% along c, a contrast of 25 points by the unrounded values.", "The absorption of a small sphere of it in water has no strong, clear peak between 0.5 and 5 eV, but rises to 71 μm² per μm³ by 5 eV. The sphere's plasmon needs ε₁ near −3.5 and a small ε₂.", "From 1.28 eV to 3.27 eV, ε₁ is negative for one polarisation and positive for another, and that is the widest of several such stretches. But to count as hyperbolic it has to be larger in size than ε₂ in both, and no such range is 0.05 eV wide. Within that stretch it comes nearest at 2.40 eV, where ε is −9.1 + 20i across c and 12 + 26i along c."]}, "run_times": {"this_property": ["r²SCAN single point with independent-particle optics (10 atoms, 400 k-points, 200-point k-mesh for the optics, 130 bands, k·p interpolation between the k-points): 1.7 min on 4 vCPUs (AMD EPYC)."]}}